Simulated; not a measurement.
{"formula": "Na4Ag2SbP", "space_group": "Amm2", "property": "relaxed structure and formation energy", "method": {"name": "r²SCAN", "program": "dft", "known_error": "On compounds other than oxides and halides in our tests, it missed measured formation enthalpies by 0.06 eV per atom and volumes by 1.6% on average. Its competing phases and elements may have used any of our builds. Put on one zero, their energies agreed within 0.13 meV per atom in nine of ten, but about one magnetic run in fifty ended in another state."}, "notes": ["A learned potential took the relaxation's first steps, and DFT finished it. No distortion of lower symmetry was looked for, except any that an order of spins or orbitals brings, so the crystal may be unstable against one.", "The values with spin–orbit coupling rest on a further run, with no atom moved. All the others leave it out.", "The hull is built from a list of measured and predicted phases of these elements, in the same method. Most of those were relaxed by a learned potential and then loosely by DFT, which in a few left the potential's cell as it was.", "In our tests the cohesive energies of 22 transition metals missed by 0.4 eV per atom on average, and a compound carries its elements' errors in proportion.", "A label such as Na1 counts that element's sites, in the structure's order.", "The formation energy is relative to bcc Na, fcc Ag, rhombohedral Sb and black P (measured enthalpies usually start from red P or else from white P, which lies higher).", "Our list of phases has no other structure of this formula, so none was compared."], "caution": "Some of these results are doubtful; see the notes after them.", "values": {"formation_energy_eV_per_atom": -0.431, "energy_above_hull_meV_per_atom": 11, "cohesive_energy_eV_per_atom": 2.43, "band_gap_eV": 0.93, "gap_is_direct": false, "least_direct_gap_eV": 0.97, "density_g_per_cm3": 4.0, "volume_Å3_per_atom": 23.88, "magnetic_order": "none", "formation_energy_with_spin_orbit_eV_per_atom": -0.431, "band_gap_with_spin_orbit_eV": 0.9, "least_direct_gap_with_spin_orbit_eV": 0.94, "dimensions_of_bonding": 3, "is_polar": true, "nearest_neighbours_Å": {"Ag–P": 2.44, "Ag–Sb": 2.7, "Na–Na": 3.07, "Na–P": 3.07}, "neighbours": {"Na1": "5 Na (1 at 3.07, 2 at 3.50 and 2 at 3.56 Å), 2 Sb at 3.11 and 3.18 Å, 4 Ag (2 at 3.25 and 2 at 3.52 Å) and 2 P at 3.25 Å", "Na2": "2 P at 3.07 and 3.11 Å, 5 Na (1 at 3.25, 2 at 3.50 and 2 at 3.56 Å), 2 Ag at 3.29 Å and 2 Sb at 3.31 Å", "Ag": "1 P at 2.44 Å, 1 Sb at 2.70 Å, 2 Ag at 2.80 and 2.84 Å and 8 Na at 3.25 to 3.62 Å", "Sb": "2 Ag at 2.70 Å (63° apart) and 8 Na (2 at 3.11, 2 at 3.18 and 4 at 3.31 Å)", "P": "2 Ag at 2.44 Å (70° apart) and 8 Na (2 at 3.07, 2 at 3.11 and 4 at 3.25 Å)"}, "lowest_mixture_of_other_formulas": [{"formula": "Na2AgP", "space_group": "Cmcm", "share_of_atoms": 0.5, "formation_energy_eV_per_atom": -0.433, "structure_is_by_analogy": true}, {"formula": "Na2AgSb", "space_group": "Cmcm", "share_of_atoms": 0.5, "formation_energy_eV_per_atom": -0.451, "structure_is_from": "the Materials Project"}], "energy_above_that_mixture_meV_per_atom": 11}, "structure": {"cell": {"a": 5.639, "b": 8.956, "c": 7.564}, "sites": [["Na", "4d", 0, 0.1712, 0], ["Na", "4e", 0.5, 0.1816, 0.287], ["Ag", "4c", 0.2517, 0, 0.6717], ["Sb", "2a", 0, 0, 0.3681], ["P", "2b", 0.5, 0, 0.9361]], "relaxed_in": "r²SCAN", "before_relaxation": {"source": "a calculated one from the Open Quantum Materials Database", "space_group": "Amm2", "cell": {"a": 5.703, "b": 8.99, "c": 7.544}, "sites": [["Na", "4d", 0, 0.172, 0], ["Na", "4e", 0.5, 0.1823, 0.2944], ["Ag", "4c", 0.2522, 0, 0.6725], ["Sb", "2a", 0, 0, 0.3666], ["P", "2b", 0.5, 0, 0.9398]]}}, "notes_on_the_results": {"notes": ["No moments survive from a start with parallel spins.", "The band gap is indirect, from the zone-boundary point k = (0, 1, 0) to Γ. The least direct gap lies at the zone-boundary point k = (0, 1, 0). Here k is in the reciprocal axes of the conventional cell.", "Without spin–orbit coupling, a narrow gap in r²SCAN of a compound of Sb, Te, Hg or Tl can be too wide as well as too narrow."]}, "run_times": {"relaxation_and_ground_state": ["The learned potential PET-MAD, first guess at the structure, which DFT may not use (8 atoms): 13 s on 4 vCPUs (AMD EPYC).", "r²SCAN single point, 4 runs (8 atoms): from 10 s (36 k-points) to 19 s (256 k-points) on 4 vCPUs (Intel Xeon), summing to 59 s.", "r²SCAN relaxation (8 atoms, 96 k-points, 4 steps): 20 s on 4 vCPUs (Intel Xeon).", "r²SCAN single point with band energies, 2 runs (8 atoms, 48 k-points): 10 s (bands at 8 k-points) and 22 s (bands at 71 k-points) on 4 vCPUs (Intel Xeon).", "r²SCAN+SOC single point with band energies (8 atoms, 36 k-points, bands at 11 k-points): 26 s on 4 vCPUs (Intel Xeon).", "Together these used 10 vCPU-minutes."]}}